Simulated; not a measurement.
{"formula": "Ni5SnO4(BO3)2", "space_group": "Pnma", "property": "Bader charges", "method": {"name": "r²SCAN+U (U = 2.4 eV on Ni), with Bader's analysis of the density", "program": "our DFT code", "known_error": "In our tests on over 100 crystals, our DFT code's and VASP's mean charges of an element differed by 0.01 e in the median, and by about 0.3 e at most, in perchlorates, where our DFT code's match a calculation with all the electrons."}, "notes": ["Sites are numbered by element in the order of the structure's list, and are given only where an element's atoms differ by 0.05 e or more.", "A Bader charge is not an oxidation state: in a salt it's usually smaller, and in an alloy it also counts how the atoms share the space.", "Our own script averages the atoms' charges, and gives any maximum of the density on a bond between two like atoms of a non-metal or metalloid to those atoms.", "The values leave out spin–orbit coupling.", "The remaining notes are on the crystal's structure and ground state.", "In our tests on oxides of divalent Mn or Ni, the gap in r²SCAN with a U was mostly too narrow, by up to 1.8 eV.", "r²SCAN+U can choose the wrong magnetic order, or give one to a crystal that really has none."], "values": {"mean_charges_e": {"Ni": 1.34, "Sn": 2.55, "B": 2.41, "O": -1.41}, "charges_of_unlike_sites_e": {"O1": -1.5, "O2": -1.49, "O3": -1.5, "O4": -1.49, "O5": -1.49, "O6": -1.49, "O7": -1.27, "O8": -1.29}, "mean_basin_volumes_Å3": {"Ni": 8.8, "Sn": 9.7, "B": 1.6, "O": 11.8}}, "structure": {"cell": {"a": 9.314, "b": 6.115, "c": 12.295}, "sites": [["Ni", "4a", 0, 0, 0], ["Ni", "4c", 0.0091, 0.25, 0.499], ["Ni", "4c", 0.2601, 0.25, 0.386], ["Ni", "8d", 0.0024, 0.5046, 0.7176], ["Sn", "4c", 0.2404, 0.25, 0.8837], ["B", "4c", 0.2272, 0.25, 0.1423], ["B", "4c", 0.2773, 0.25, 0.6365], ["O", "4c", 0.13, 0.25, 0.6411], ["O", "4c", 0.1505, 0.25, 0.0439], ["O", "4c", 0.1509, 0.25, 0.2377], ["O", "4c", 0.3531, 0.25, 0.5409], ["O", "4c", 0.3535, 0.25, 0.7347], ["O", "4c", 0.3752, 0.25, 0.1409], ["O", "8d", 0.1045, 0.0006, 0.8568], ["O", "8d", 0.1114, 0.51, 0.4221]], "relaxed_in": "r²SCAN+U (U = 2.4 eV on Ni)", "starting_structure": "a measured one from the Crystallography Open Database"}, "ground_state": {"method": "r²SCAN+U", "program": "our DFT code", "energy_above_hull_meV_per_atom": 0, "magnetic_order": "antiferromagnetic"}, "run_times": {"this_property": ["Our DFT code, r²SCAN+U single point with Bader charges (72 atoms, 60 k-points, spin-polarised): 4.3 min on 16 vCPUs (AMD EPYC)."]}}